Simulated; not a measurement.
{"formula": "Mg3HgSe4", "space_group": "Pmn2_1", "property": "lattice thermal conductivity", "of": {"temperature_K": 600}, "method": {"name": "the phonons' Boltzmann equation with three-phonon, four-phonon and isotope scattering, and wave-like tunnelling between branches, on forces from r²SCAN+rVV10", "program": "The DFT code, phono3py 4.13 and FourPhonon 1.3, with our own scripts for the force constants", "known_error": "In our tests near 300 K, some in PBEsol, crystals that were too anharmonic for this method or had imaginary modes came out at 0.3 to 4 times the measured value."}, "notes": ["Mg and Hg are ordered here on sites with like surroundings, over which a real sample may mix them at random. The conductivity is the ordered model's. Scattering by disorder is left out, so the disordered alloy's may be several times lower, above all where it mixes unlike masses.", "An element's sites are numbered in the order in which the structure lists them.", "Wavevectors q are in the reciprocal axes of the conventional cell.", "The values leave out spin–orbit coupling.", "The remaining notes are on the crystal's structure and ground state.", "The gap in r²SCAN+rVV10 is typically 20 to 30% too narrow, by our tests."], "caution": "Some of these results are doubtful; see the notes after them.", "values": {"conductivity_W_per_m_K": null}, "structure": {"cell": {"a": 8.466, "b": 7.33, "c": 6.896}, "sites": [["Mg", "2a", 0, 0.1674, 0], ["Mg", "4b", 0.2496, 0.3337, 0.4996], ["Hg", "2a", 0, 0.833, 0.5028], ["Se", "2a", 0, 0.1767, 0.372], ["Se", "2a", 0, 0.8342, 0.8905], ["Se", "4b", 0.2425, 0.3378, 0.8718]], "relaxed_in": "r²SCAN+rVV10", "starting_structure": "a calculated one from the Alexandria database"}, "ground_state": {"method": "r²SCAN+rVV10", "program": "dft", "energy_above_hull_meV_per_atom": 30, "magnetic_order": "none"}, "notes_on_the_results": {"notes": ["The conductivity isn't settled, since in displacements as large as thermal motion's at 600 K the cubic forces are 35.1% of the harmonic ones, and we trust force constants of the lattice at rest only up to 30%. Its phonons' widths are on average 5.1% of their frequencies. The fitted force constants give no imaginary phonon.", "The solution itself came to 1.01 W/(m K), as a mean over directions. That and the figures below may be far off, and count as no values. In our tests, crystals that were too anharmonic mostly came out at 0.4 to 0.9 times their measured conductivities, but CuI at 4 times. The force constants were fitted to the forces in 86 randomly displaced supercells, with Born charges found by perturbation theory with r²SCAN.", "By direction, the solution came to 1.02 W/(m K) along a, 0.85 along b and 1.16 along c.", "The heat capacity is 1.52 MJ/(m³ K). In displacements as large as classical thermal motion's, the cubic forces are 35% of the harmonic ones. The strongest bonds set that figure, which says little of a loosely held atom. Over all the modes, most of which carry little heat, the phonons' widths are on average 5.1% of their frequencies, and would be 2.6% without four-phonon scattering. Four-phonon collisions make 33% of the scattering of those that carry the heat.", "Half of the heat is carried by phonons below 24 cm⁻¹, and nine tenths below 99, in a spectrum that reaches 332 and whose widest gap runs from 173 to 270. Half is carried by free paths of over 16 nm, in modes that hold 0.56% of the heat capacity. Half is carried by phonons that are faster than 1.6 km/s, and half by those that live longer than 12 ps. These medians follow whichever modes still carry the heat, so more scattering can raise them.", "By frequency, in steps of 20 cm⁻¹ from zero, the shares of the heat are 41, 20, 4, 14, 12 and 6%, with 4% above 120. By branch, counted from the lowest at each wavevector, the first 6 carry 23, 27, 8, 1, 1 and 1%, and the other 42 together 39%.", "These are the 8 modes with the largest shares of the heat on this mesh of 441 wavevectors, each with its number of equivalent wavevectors, its frequency, speed and lifetime, and their joint share: branch 2 at q = (1/7, 0, 0), ×2, 10 cm⁻¹, 1.8 km/s, 140 ps, 4.1%; branch 2 at q = (1/7, 0, 1/9), ×4, 14 cm⁻¹, 2.2 km/s, 41 ps, 3.2%; branch 2 at q = (0, 1/7, 1/9), ×4, 15 cm⁻¹, 2.1 km/s, 39 ps, 3.1%; branch 2 at q = (0, 0, 1/9), ×2, 9 cm⁻¹, 1.6 km/s, 140 ps, 3.1%; branch 3 at q = (0, 1/7, 0), ×2, 24 cm⁻¹, 3.4 km/s, 23 ps, 2.9%; branch 2 at q = (0, 1/7, 0), ×2, 11 cm⁻¹, 1.7 km/s, 87 ps, 2.8%; branch 1 at q = (0, 0, 1/9), ×2, 9 cm⁻¹, 1.6 km/s, 130 ps, 2.6%; branch 1 at q = (1/7, 0, 1/9), ×4, 12 cm⁻¹, 1.6 km/s, 63 ps, 2.6%. The modes nearest Γ also stand for the longer waves that the mesh misses, so their shares, and those of the lowest frequencies, depend on the mesh. The four-phonon rates are sampled at random, so the lifetime and share of a mode that is scattered mostly that way can be far off.", "It would be 53% higher without four-phonon scattering, 1% higher with one isotope of each element, and the same by relaxation times, which treat every collision as resisting the flow. Tunnelling between modes gives 17% of it, or 0.17 W/(m K), which is left out of the shares of the heat above. Our own correction for the longest sound waves, which phono3py's mesh samples poorly, gives 13% of the conductivity. In grains of 100 nm, whose walls scatter every phonon, it is 0.77 W/(m K), or 76% as much. Of the heat in those grains, tunnelling aside, half is carried below 58 cm⁻¹ and nine tenths below 108, and the lowest three branches carry 43%. With the bulk crystal's tunnelling, the conductivity within such a grain is 0.80 W/(m K) along a, 0.63 along b and 0.87 along c. Tunnelling isn't calculated again for the mean values without four-phonon scattering, with one isotope of each element and in grains, but is held at 0.17 W/(m K).", "By the fitted force constants, the lowest optical mode at Γ is 29 cm⁻¹, moving the atoms mostly along a, with 72% of its kinetic energy on Hg and 25% on Se (25% on Se3); and the lowest mode of the waves that double the cell, at q = (0, 1/2, 0), is 26 cm⁻¹, moving the atoms mostly along a, with 67% of its kinetic energy on Hg and 28% on Se (25% on Se3). Under 40 cm⁻¹ the fit can be off by tens of cm⁻¹, and can hide a weak instability.", "At 600 K its phonons are strongly damped. Heat then also shifts their frequencies, which is left out, and can change the value by a third or more.", "A separate calculation of its harmonic spectrum, by frozen waves, found no imaginary mode at its own wavevectors."]}, "run_times": {"this_property": ["Drawing of randomly displaced supercells: 2 s on 4 vCPUs (AMD EPYC).", "r²SCAN+rVV10 single point, 90 runs: from 11 s (48 atoms, 4 k-points) to 85 s (80 atoms, 12 k-points) on 16 vCPUs (AMD EPYC), summing to 42 min.", "r²SCAN DFPT permittivity and Born charges with their ground state (16 atoms, 36 k-points, further k-points of its own for the field's response): 64 s on 16 vCPUs (AMD EPYC).", "phono3py and FourPhonon, phonon Boltzmann transport with three-phonon scattering and randomly sampled four-phonon processes, after a fit of force constants to given forces (16 atoms, 441 three-phonon q-points): 3.7 min on 16 vCPUs (AMD EPYC).", "Together these used 13 vCPU-hours."]}}